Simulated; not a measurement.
{"formula": "TiV3O8", "space_group": "P1", "property": "magnetic ground state among collinear orders", "method": {"name": "r²SCAN+U (U = 1.4 eV on Ti and 1 eV on V)", "program": "dft", "known_error": "On oxides and halides with a U in our tests, it told rightly whether a magnet has a net moment or is an antiferromagnet in 158 of 184, missed measured ordered moments by 0.3 μB on average, and gave an order to 10 of 11 that really have none. Its competing phases and elements may have used one too. Put on one zero, their energies agreed within 0.13 meV per atom in nine of ten, but about one magnetic run in fifty ended in another state."}, "notes": ["The moments are spins alone, and a site's is that within a sphere whose radius is about 0.4 of its atom's shortest bond.", "A label such as Ti1 counts that element's sites, in the structure's order.", "A U can give moments to a compound with one d electron that really has none, as it does the metal SrVO₃, and VO₂, whose ions really pair."], "caution": "Some of these results are doubtful; see the notes after them.", "values": {"magnetic_order": "ferromagnetic", "kind_of_order_is_decided_in_this_method": true, "net_moment_μB_per_formula_unit": 3.0, "magnetisation_T": 0.25, "site_moments_μB": {"Ti1": 0.04, "Ti2": 0.05, "V1": 0.8, "V2": 0.81, "V3": 0.75, "V4": 0.74, "V5": 0.75, "V6": 0.75, "O5": -0.04, "O6": -0.04, "O7": -0.11, "O8": -0.11, "O11": -0.07, "O12": -0.07, "O13": -0.08, "O14": -0.08}, "list_of_orders": [{"order": "parallel spins", "energy_meV_per_magnetic_atom": 0}, {"order": "spins opposed in none of the V2–V4 pairs at 2.93 Å, none of the V1–V3 pairs at 2.95 Å, all of the V2–V6 pairs at 2.98 Å, none of the V3–V6 pairs at 3.19 Å, none of the V4–V6 pairs at 3.59 Å, none of the V3–V5 pairs at 3.59 Å and none of the V2–V5 pairs at 3.68 Å", "energy_meV_per_magnetic_atom": 1.4}, {"order": "spins opposed in all of the V2–V4 pairs at 2.93 Å, none of the V1–V3 pairs at 2.95 Å, none of the V2–V6 pairs at 2.98 Å, none of the V3–V6 pairs at 3.19 Å, none of the V4–V6 pairs at 3.59 Å, none of the V3–V5 pairs at 3.59 Å and none of the V2–V5 pairs at 3.68 Å", "energy_meV_per_magnetic_atom": 3.6}, {"order": "spins opposed in none of the V2–V4 pairs at 2.93 Å, none of the V1–V3 pairs at 2.95 Å, all of the V2–V6 pairs at 2.98 Å, all of the V3–V6 pairs at 3.19 Å, all of the V4–V6 pairs at 3.59 Å, all of the V3–V5 pairs at 3.59 Å and all of the V2–V5 pairs at 3.68 Å", "energy_meV_per_magnetic_atom": 27}]}, "structure": {"cell": {"a": 3.708, "b": 7.651, "c": 10.271, "alpha": 90.72, "beta": 100.06, "gamma": 103.81}, "sites": [["Ti", "1a", 0, 0, 0], ["Ti", "1a", -0.0015, 0.4998, 0.5003], ["V", "1a", 0.0354, 0.3784, 0.7957], ["V", "1a", 0.1235, 0.878, 0.2957], ["V", "1a", 0.3405, 0.7727, 0.8102], ["V", "1a", 0.3392, 0.2729, 0.31], ["V", "1a", 0.3722, 0.1547, 0.6088], ["V", "1a", 0.3836, 0.6549, 0.1086], ["O", "1a", 0.0543, 0.1969, 0.9171], ["O", "1a", 0.0499, 0.6966, 0.4172], ["O", "1a", 0.1272, 0.5871, 0.6799], ["O", "1a", 0.1321, 0.0873, 0.1796], ["O", "1a", 0.2432, 0.5708, 0.9224], ["O", "1a", 0.252, 0.0705, 0.4232], ["O", "1a", 0.3197, 0.9646, 0.6852], ["O", "1a", 0.3221, 0.4645, 0.1849], ["O", "1a", 0.4542, 0.9201, 0.9859], ["O", "1a", 0.4509, 0.4199, 0.486], ["O", "1a", 0.5405, 0.3415, 0.7623], ["O", "1a", 0.5519, 0.8409, 0.2621], ["O", "1a", 0.8228, 0.312, 0.332], ["O", "1a", 0.8235, 0.812, 0.8318], ["O", "1a", 0.917, 0.2351, 0.6142], ["O", "1a", 0.9256, 0.7352, 0.1139]], "relaxed_in": "r²SCAN+U (U = 1.4 eV on Ti and 1 eV on V)", "starting_structure": "a calculated one from the Materials Project"}, "ground_state": {"method": "r²SCAN+U", "program": "dft", "energy_above_hull_meV_per_atom": 23}, "notes_on_the_results": {"notes": ["By their coarse meshes of k-points, the list's energies can be several meV off.", "The pairs that O bridges at over 140° are V–O–V at 3.59 to 3.71 Å (144 to 167°).", "This is the lowest state found from 50 collinear starts. The list's distances and energies, per V, are from rougher runs with fewer k-points, on the structure relaxed from parallel spins. With the two compared states relaxed and with the full k-points, the best other state lies 1.0 meV per V higher. The list leaves out further states, from +3.6 up.", "The electrons with a U may settle in several states, and this is the lowest that a search found in this cell."]}}